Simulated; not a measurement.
{"formula": "K2Nd2IrO7", "space_group": "R-3c", "property": "altermagnetism and spin splitting", "method": {"name": "r²SCAN", "program": "our DFT code", "known_error": "Its classing of a given order agreed with a second analysis for all 137 antiferromagnets in our tests, so it is as sure as the calculated order and structure."}, "notes": ["The class leaves out the moments of the 4f electrons that are held in the core, and so holds only while those have no order of their own.", "The values leave out spin–orbit coupling.", "The remaining notes are on the crystal's structure and ground state.", "Nd is calculated as trivalent, with its 4f electrons held in the core, so their moment and levels are left out. Its PAW file is pslibrary's, regenerated with an added f projector that was set by agreement with VASP.", "With spin–orbit coupling a gap in r²SCAN is usually too narrow, so it needn't be nearer the real one than the gap without.", "The ground state's values with spin–orbit coupling are our DFT code's without it, plus the changes that VASP finds in r²SCAN, since our DFT code can't add it with our PAW files that hold 4f electrons in the core.", "The magnetic orders were compared without spin–orbit coupling, which is strong on Ir, and can change which is lowest.", "r²SCAN can choose the wrong magnetic order, or give one to a crystal that really has none."], "caution": "The crystal's structure or ground state is in some doubt; see the notes after the results.", "structure": {"cell": {"a": 5.67, "c": 38.152}, "sites": [["K", "12c", 0, 0, 0.0869], ["Nd", "12c", 0, 0, 0.191], ["Ir", "6b", 0, 0, 0], ["O", "6a", 0, 0, 0.25], ["O", "36f", 0.0135, 0.4306, 0.1939]], "relaxed_in": "r²SCAN", "starting_structure": "a calculated one from the Materials Project"}, "values": {"is_altermagnet_without_4f_moments": false, "largest_spin_moment_within_a_sphere_without_4f_moments_μB": 1.17, "best_other_order_less_best_altermagnet_meV_per_magnetic_atom": -13}, "ground_state": {"method": "r²SCAN", "program": "our DFT code", "energy_above_hull_meV_per_atom": 0, "magnetic_order_without_4f_moments": "antiferromagnetic"}, "notes_on_the_results": {"notes": ["In the calculated order, spins are opposed in 2/3 of the Ir–Ir pairs at 5.67 Å and in 1/3 at 7.15 Å. The real crystal's pattern can be another.", "It isn't an altermagnet, since a translation takes one spin's atoms to the other's, which makes the two spins' bands the same at every k-point. Of the orders that were searched, the best altermagnet lies 13 meV per Ir higher. That compares the best order of each sort on the structure and k-points of the search's rougher runs, and so leaves out what each gains by relaxing.", "The remaining notes are on the crystal's structure and ground state.", "The ground state's band edges weren't searched for again with spin–orbit coupling, so its gap with that may be too wide.", "Without a U, the gap in r²SCAN of a compound with moments on an open d shell can be several times too narrow."]}}